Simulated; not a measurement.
{"formula": "C16H18ClNO2S", "space_group": "P-1", "property": "spin–orbit splittings at the band edges", "method": {"name": "r²SCAN with spin–orbit coupling", "program": "dft", "known_error": "In our tests on 11 semiconductors with no atom heavier than tellurium, r²SCAN's split-off energies were typically 5% under the measured ones (in Carrier and Wei, arXiv:cond-mat/0403409), while its gaps are usually too narrow, and its spin splittings have had only one test against measurement (Sakano et al., arXiv:1205.3005)."}, "notes": ["The bands, and so the gap, were made self-consistent with spin–orbit coupling, with no atom moved.", "The crystal has an inversion, which with time reversal keeps every level twofold, so no band's spins are split.", "Coordinates of k are in the reciprocal axes of the conventional cell.", "The remaining notes are on the crystal's structure and ground state.", "In a crystal of molecules, the gap in r²SCAN+rVV10 was typically 35 to 45% narrower than by G₀W₀ in our tests."], "structure": {"cell": {"a": 8.28, "b": 9.883, "c": 10.211, "alpha": 114.67, "beta": 92.41, "gamma": 97.94}, "sites": [["C", "2i", 0.0004, 0.1403, 0.2077], ["C", "2i", 0.0158, 0.4249, 0.7675], ["C", "2i", 0.0365, 0.6924, 0.1754], ["C", "2i", 0.0979, 0.8234, 0.875], ["C", "2i", 0.0918, 0.8609, 0.6673], ["C", "2i", 0.1664, 0.1493, 0.8306], ["C", "2i", 0.1921, 0.7344, 0.6443], ["C", "2i", 0.2304, 0.0047, 0.74], ["C", "2i", 0.256, 0.7981, 0.8062], ["C", "2i", 0.3433, 0.958, 0.8332], ["C", "2i", 0.3709, 0.3049, 0.5889], ["C", "2i", 0.413, 0.5529, 0.1574], ["C", "2i", 0.4121, 0.2251, 0.6663], ["C", "2i", 0.438, 0.4572, 0.6403], ["C", "2i", 0.4527, 0.4719, 0.234], ["C", "2i", 0.4804, 0.7046, 0.2065], ["H", "2i", -0.004, 0.1001, 0.6591], ["H", "2i", -0.0057, 0.3741, 0.6492], ["H", "2i", 0.0196, 0.8571, 0.574], ["H", "2i", 0.0547, 0.4832, 0.1906], ["H", "2i", 0.0062, 0.644, 0.0582], ["H", "2i", 0.0764, 0.8231, 0.9785], ["H", "2i", 0.1145, 0.6235, 0.6053], ["H", "2i", 0.1182, 0.105, 0.1853], ["H", "2i", 0.1463, 0.4717, 0.7989], ["H", "2i", 0.1687, 0.7318, 0.2006], ["H", "2i", 0.2891, 0.7306, 0.5739], ["H", "2i", 0.334, 0.7361, 0.8403], ["H", "2i", 0.2865, 0.2478, 0.4906], ["H", "2i", 0.3585, 0.0401, 0.9459], ["H", "2i", 0.3302, 0.4956, 0.0582], ["H", "2i", 0.3982, 0.3538, 0.1938], ["H", "2i", 0.4042, 0.5202, 0.5816], ["H", "2i", 0.451, 0.7663, 0.1452], ["O", "2i", 0.1943, 0.0058, 0.4754], ["O", "2i", 0.2259, 0.2324, 0.956], ["N", "2i", 0.0423, 0.1758, 0.7611], ["S", "2i", 0.3316, 0.026, 0.5855], ["Cl", "2i", 0.4477, 0.0513, 0.2165]], "relaxed_in": "r²SCAN+rVV10", "starting_structure": "a measured one from the Crystallography Open Database"}, "values": {"r²SCAN_gap_without_the_coupling_eV": 3.74, "r²SCAN_gap_with_the_coupling_eV": 3.74, "valence_top_at": "zone-boundary point k = (0, 0.5, −0.5)", "conduction_bottom_at": "zone-boundary point k = (0, 0, 0.5)", "valence_spin_splitting_meV": 0, "valence_spin_splitting_coefficient_α_eV_Å": 0, "conduction_spin_splitting_meV": 0, "conduction_spin_splitting_coefficient_α_eV_Å": 0}, "ground_state": {"method": "r²SCAN+rVV10", "program": "dft", "energy_above_hull_meV_per_atom": 233, "magnetic_order": "none"}, "notes_on_the_results": {"notes": ["Without the coupling, neither edge is a threefold level that lies clear of the other bands, so no split-off energy is given."]}, "run_times": {"this_property": ["r²SCAN single point, 2 runs (78 atoms): 18 s (18 k-points) and 43 s (60 k-points) on 16 vCPUs (Intel Xeon).", "r²SCAN single point with band energies, 2 runs (78 atoms, 18 k-points): 28 s (bands at 15 k-points) and 68 s (bands at 69 k-points) on 16 vCPUs (Intel Xeon).", "r²SCAN+SOC single point with band energies (78 atoms, 18 k-points, with a search for the band edges over many further k-points): 52 s on 16 vCPUs (Intel Xeon).", "Together these used 56 vCPU-minutes."]}}